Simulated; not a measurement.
{"formula": "CaNiSnO(PO4)2", "space_group": "Pnma", "property": "altermagnetism and spin splitting", "method": {"name": "r²SCAN+U (U = 2.4 eV on Ni)", "program": "dft", "known_error": "Its classing of a given order agreed with a second analysis for all 137 antiferromagnets in our tests, and r²SCAN overstated the largest splitting by 40% in the one metal that we set against photoemission (Yang et al., arXiv:2405.12575)."}, "notes": ["These values belong to the calculated collinear order, which may well not be the real one, and another order would have others.", "The remaining notes are on the crystal's structure and ground state.", "In our tests on oxides of divalent Mn or Ni, the gap in r²SCAN with a U was mostly too narrow, by up to 1.8 eV.", "r²SCAN+U can choose the wrong magnetic order, or give one to a crystal that really has none."], "caution": "Some of these results are doubtful; see the notes after them.", "structure": {"cell": {"a": 14.222, "b": 6.545, "c": 7.563}, "sites": [["Ca", "4c", 0.2079, 0.25, 0.0877], ["Ni", "4a", 0, 0, 0], ["Sn", "4c", 0.1194, 0.25, 0.6516], ["P", "4c", 0.313, 0.25, 0.6188], ["P", "4c", 0.4316, 0.25, 0.1449], ["O", "4c", 0.0015, 0.25, 0.5076], ["O", "4c", 0.0636, 0.25, 0.8851], ["O", "4c", 0.2328, 0.25, 0.4726], ["O", "4c", 0.2517, 0.25, 0.7899], ["O", "4c", 0.4814, 0.25, 0.3223], ["O", "8d", 0.1294, 0.5553, 0.1098], ["O", "8d", 0.1365, 0.5662, 0.6272]], "relaxed_in": "r²SCAN+U (U = 2.4 eV on Ni)", "starting_structure": "a calculated one from the Materials Project"}, "values": {"is_altermagnet": true, "largest_spin_moment_within_a_sphere_μB": 1.73, "wave_type": "d", "mean_splitting_in_the_top_1_eV_of_filled_states_eV": 0.01, "mean_splitting_in_the_bottom_1_eV_of_empty_states_eV": 0.019, "largest_splitting_in_those_filled_states_eV": 0.061, "is_clearly_below_other_sorts_of_order": false, "best_other_order_less_best_altermagnet_meV_per_magnetic_atom": 0.0}, "ground_state": {"method": "r²SCAN+U", "program": "dft", "energy_above_hull_meV_per_atom": 30, "magnetic_order": "antiferromagnetic"}, "notes_on_the_results": {"notes": ["In the calculated order, spins are opposed in all of the Ni–Ni pairs at 3.27 Å. The real crystal's pattern can be another.", "It is an altermagnet, of d-wave type. No translation or inversion takes one spin's atoms to the other's, but a twofold screw rotation does. So the two spins' bands are split, with a sign that changes across two surfaces through Γ. Of the orders that were searched, the best that isn't an altermagnet lies within 0.5 meV per Ni of it, which is too close to rank. That compares the best order of each sort on the structure and k-points of the search's rougher runs, and so leaves out what each gains by relaxing. The two oppose about the same shares of the near pairs of spins, so a list of orders by those shares may show them as one. An order that alternates from cell to cell is no altermagnet. For each of the 7 distinct ways to double the cell, the one that is most like this order was also run, with no atom moved from this order's own relaxed structure. The lowest of those, which alternates across the (100) planes, lies within 0.5 meV per Ni of it, which is too close to rank. The energy that is given for the best other order counts the lowest of the doubled cells too.", "The splittings leave out spin–orbit coupling, and are between each band and the same band of the other spin at its k-point. A mean splitting is over a mesh of 251 k-points that is skewed to keep off the planes where symmetry allows no splitting. The largest splitting found in the top 1 eV of the filled states is 0.061 eV, between −0.86 and −0.80 eV from the valence top, at a point near k = (0, 0.2, 0.25). Bands are paired in order of energy, which understates a splitting where they cross. Here k is in the reciprocal axes of the conventional cell."]}, "run_times": {"this_property": ["r²SCAN+U single point with band energies (56 atoms, 60 k-points, bands at 125 k-points, spin-polarised): 4.1 min on 16 vCPUs (Intel Xeon).", "r²SCAN+U single point, 8 runs (spin-polarised): from 38 s (56 atoms, 32 k-points) to 94 s (112 atoms, 16 k-points) on 16 vCPUs, summing to 9.6 min.", "Together these used 3.7 vCPU-hours."]}}